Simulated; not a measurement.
{"formula": "Si6O7Cl10", "space_group": "P2_1/m", "property": "spin–orbit splittings at the band edges", "method": {"name": "r²SCAN with spin–orbit coupling", "program": "dft", "known_error": "In our tests on 11 semiconductors with no atom heavier than tellurium, r²SCAN's split-off energies were typically 5% under the measured ones (in Carrier and Wei, arXiv:cond-mat/0403409), while its gaps are usually too narrow, and its spin splittings have had only one test against measurement (Sakano et al., arXiv:1205.3005)."}, "notes": ["The bands, and so the gap, were made self-consistent with spin–orbit coupling, with no atom moved.", "The crystal has an inversion, which with time reversal keeps every level twofold, so no band's spins are split.", "Coordinates of k are in the reciprocal axes of the conventional cell.", "The remaining notes are on the crystal's structure and ground state.", "In a crystal of molecules, the gap in r²SCAN+rVV10 was typically 35 to 45% narrower than by G₀W₀ in our tests."], "structure": {"cell": {"a": 5.895, "b": 20.518, "c": 8.081, "beta": 99.09}, "sites": [["Si", "2e", 0.1261, 0.25, 0.2293], ["Si", "2e", 0.2759, 0.25, 0.8657], ["Si", "4f", 0.3684, 0.1187, 0.3097], ["Si", "4f", 0.5039, 0.1168, 0.9405], ["O", "2e", 0.1805, 0.25, 0.0413], ["O", "4f", 0.232, 0.186, 0.3271], ["O", "4f", 0.4309, 0.1859, 0.8535], ["O", "4f", 0.4385, 0.1147, 0.1257], ["Cl", "2e", 0.0085, 0.25, 0.6765], ["Cl", "2e", 0.7799, 0.25, 0.2213], ["Cl", "4f", 0.1659, 0.0426, 0.3455], ["Cl", "4f", 0.154, 0.6043, 0.0495], ["Cl", "4f", 0.3364, 0.0442, 0.8031], ["Cl", "4f", 0.3463, 0.6172, 0.5158]], "relaxed_in": "r²SCAN+rVV10", "starting_structure": "a measured one from the Crystallography Open Database"}, "values": {"r²SCAN_gap_without_the_coupling_eV": 6.22, "r²SCAN_gap_with_the_coupling_eV": 6.22, "valence_top_at": "zone-boundary point k = (0, 0, 0.5)", "conduction_bottom_at": "Γ", "valence_spin_splitting_meV": 0, "valence_spin_splitting_coefficient_α_eV_Å": 0, "conduction_spin_splitting_meV": 0, "conduction_spin_splitting_coefficient_α_eV_Å": 0}, "ground_state": {"method": "r²SCAN+rVV10", "program": "dft", "energy_above_hull_meV_per_atom": 17, "magnetic_order": "none"}, "notes_on_the_results": {"notes": ["Without the coupling, neither edge is a threefold level that lies clear of the other bands, so no split-off energy is given.", "The remaining notes are on the crystal's structure and ground state.", "Its volume ends 6% smaller than in the measured structure from which it began. The calculation leaves out thermal and zero-point expansion."]}, "run_times": {"this_property": ["r²SCAN single point, 2 runs (46 atoms): 17 s (12 k-points) and 28 s (42 k-points) on 16 vCPUs (Intel Xeon).", "r²SCAN single point with band energies, 2 runs (46 atoms, 12 k-points): 33 s (bands at 10 k-points) and 38 s (bands at 41 k-points) on 16 vCPUs (Intel Xeon).", "r²SCAN+SOC single point with band energies (46 atoms, 12 k-points, with a search for the band edges over many further k-points): 89 s on 16 vCPUs (Intel Xeon).", "Together these used 55 vCPU-minutes."]}}